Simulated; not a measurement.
{"formula": "Y3PtAl3Ge2", "space_group": "P-62m", "property": "relaxed structure and formation energy", "method": {"name": "r²SCAN", "program": "dft", "known_error": "On alloys and other crystals with few anions or none in our tests, it missed measured formation enthalpies by 0.05 eV per atom and volumes by 1.5% on average. Its competing phases and elements may have used one too. Put on one zero, their energies agreed within 0.13 meV per atom in nine of ten, but about one magnetic run in fifty ended in another state."}, "notes": ["A learned potential took the relaxation's first steps, and DFT finished it. No distortion of lower symmetry was looked for, except any that an order of spins or orbitals brings, so the crystal may be unstable against one.", "The values with spin–orbit coupling rest on a further run, with no atom moved. All the others leave it out.", "The hull is built from a list of measured and predicted phases of these elements, in the same method. Most of those were relaxed by a learned potential and then loosely by DFT, which in a few left the potential's cell as it was.", "In our tests the cohesive energies of 22 transition metals missed by 0.4 eV per atom on average, and a compound carries its elements' errors in proportion.", "The states at the Fermi level are averaged over about 0.1 eV.", "Our list of phases has no other structure of this formula, so none was compared."], "structure": {"cell": {"a": 6.973, "c": 4.227}, "sites": [["Y", "3f", 0.4147, 0, 0], ["Pt", "1a", 0, 0, 0], ["Al", "3g", 0.7693, 0, 0.5], ["Ge", "2d", "1/3", "2/3", 0.5]], "relaxed_in": "r²SCAN", "before_relaxation": {"source": "a calculated one from the Open Quantum Materials Database", "space_group": "P-62m", "cell": {"a": 7.005, "c": 4.232}, "sites": [["Y", "3f", 0.415, 0, 0], ["Pt", "1a", 0, 0, 0], ["Al", "3g", 0.7684, 0, 0.5], ["Ge", "2d", "1/3", "2/3", 0.5]]}}, "values": {"formation_energy_eV_per_atom": -0.983, "energy_above_hull_meV_per_atom": 0, "cohesive_energy_eV_per_atom": 5.05, "band_gap_eV": 0.0, "states_at_fermi_level_per_eV_per_atom": 0.44, "unenhanced_sommerfeld_coefficient_mJ_per_K2_per_mol_of_atoms": 1.05, "density_g_per_cm3": 6.42, "volume_Å3_per_atom": 19.77, "magnetic_order": "none", "formation_energy_with_spin_orbit_eV_per_atom": -0.981, "band_gap_with_spin_orbit_eV": 0.0, "states_at_fermi_level_with_spin_orbit_per_eV_per_atom": 0.44, "dimensions_of_bonding": 3, "is_polar": false, "nearest_neighbours_Å": {"Pt–Al": 2.66, "Al–Ge": 2.75, "Y–Pt": 2.89}, "neighbours": {"Y": "1 Pt at 2.89 Å, 4 Ge at 2.98 Å, 6 Al (2 at 3.25 and 4 at 3.28 Å) and 4 Y at 3.64 Å", "Pt": "6 Al at 2.66 Å and 3 Y at 2.89 Å", "Al": "2 Pt at 2.66 Å, 2 Ge at 2.75 Å, 2 Al at 2.79 Å and 6 Y (2 at 3.25 and 4 at 3.28 Å)", "Ge": "3 Al at 2.75 Å and 6 Y at 2.98 Å"}, "lowest_mixture_of_other_formulas": [{"formula": "Y4Pt9Al24", "space_group": "P-1", "share_of_atoms": 0.457, "formation_energy_eV_per_atom": -0.993, "structure_is_by_analogy": true}, {"formula": "Y4Ge3", "space_group": "I-43d", "share_of_atoms": 0.302, "formation_energy_eV_per_atom": -1.013, "structure_is_by_analogy": true}, {"formula": "YGe", "space_group": "Cmcm", "share_of_atoms": 0.185, "formation_energy_eV_per_atom": -0.977, "structure_is_from": "the Materials Project"}, {"formula": "YAl2", "space_group": "Fd-3m", "share_of_atoms": 0.056, "formation_energy_eV_per_atom": -0.581, "structure_is_from": "the Materials Project"}], "energy_above_that_mixture_meV_per_atom": -10}, "notes_on_the_results": {"notes": ["The formation energy is relative to hcp Y (ferromagnetic in r²SCAN, unlike the real metal; the moments lower it by about 40 meV per atom), fcc Pt, fcc Al and diamond Ge.", "The relaxed crystal is itself among the listed phases, one from OQMD.", "No lower state came from starting with parallel spins. The relaxation ended with a net 0.12 μB in its cell of 9 atoms, which counts as only a trace, so the final run had no spin."]}, "run_times": {"relaxation_and_ground_state": ["The learned potential PET-MAD, first guess at the structure, which DFT may not use (9 atoms): 10 s on 4 vCPUs (Intel Xeon).", "r²SCAN single point, 5 runs (9 atoms): from 10 s (225 k-points, light settings) to 25 s (96 k-points, spin-polarised) on 4 vCPUs (AMD EPYC), summing to 84 s.", "r²SCAN relaxation, 2 runs (9 atoms, 243 k-points, spin-polarised, 6 steps): 23 to 28 s each on 16 vCPUs (AMD EPYC).", "r²SCAN single point with band energies (9 atoms, 324 k-points, bands at 134 k-points): 17 s on 16 vCPUs (AMD EPYC).", "r²SCAN single point with density of states (9 atoms, 175 k-points, 1,400-point k-mesh for the density of states): 21 s on 4 vCPUs (AMD EPYC).", "r²SCAN+SOC single point with density of states (9 atoms, 175 k-points, 1,400-point k-mesh for the density of states): 25 s on 16 vCPUs (AMD EPYC).", "Together these used 32 vCPU-minutes."]}}